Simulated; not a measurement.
{"material": "amorphous SiO₂/largely crystalline HfO₂ with an oxide layer of W, at 10.9×10¹⁴ cations/cm²", "family": "thinner and thicker dipole layers between amorphous silica and largely crystalline hafnia", "design": {"dopant": "W", "codopant": null, "share": 50, "cations": 12}, "added_cations_1e14_per_cm2": {"W": 10.88}, "method": "Learned potentials made this structure. NEP89 quenched the two films, and PET-MAD relaxed them, and then, with every mass set to 25 u, melted the middle of the stack at 5000 K, held it at 3200 K for 4.5 ps, cooled it to 1400 K in 9 ps and then to 100 K, and relaxed it. r²SCAN at 500 eV (PAW, Γ point, dipole correction) then relaxed it for up to 12 steps, towards 0.12 eV/Å. Atoms tagged 0 stayed where the potentials put them, and those tagged 2 moved as one body. The undoped stacks' and crystalline oxides' values were calculated beforehand in the DFT code, with the same PAW files. A threshold shift is the vacuum step of a blank, which is the same stack with a layer of HfO₂, less this stack's. Each film's order is measured by the strongest Bragg peak of its outermost 12 cations, which is 1 in a perfect crystal. With only that many atoms, even a glass has a sizeable peak by chance. They are mostly atoms that are held during the melt, so either film can be less ordered nearer the layer. A cell counts only if a chain of bonds to oxygen joins the silica to the hafnia. By our own rule, a bond is within 1.25 times the sum of two covalent radii, or 3.1 Å for Ag, Cd, Hg, Tl, Pb, Bi and Po. This test wasn't applied to the blank's cells, or to those of the check against measurements. The blank's layer has as many cations as this one. What HSE06 adds to the blank is taken from a blank with eight.", "check_against_measurements": "At this dose the method failed its check. With La, Al and Y, mean shifts from the blank were 0.37 V off, where predicting no shift gives 0.29, though the three came out in the measured order. From the stack with no layer, which wasn't the check's zero, they were 0.20 V off. The measured values were interpolated or scaled from other doses, and the other elements and quantities are unchecked at this one. No measured shift was compared for W.", "limits": "There is no silicon channel, gate metal or fixed charge, and the layer was put at the interface by hand. The potentials have no explicit long-range electrostatics. PET-MAD's energies favour large dipoles more than r²SCAN's do, so it probably exaggerates differences between layers. The slab's free faces can set its gap. The melt's height is fixed by an assumed volume for each oxide, which the added thickness mostly repeats.", "zero_of_the_shifts": "The blank only adds HfO₂ to HfO₂, which should shift nothing, yet its vacuum step lies 0.41 ± 0.05 V from that of the stack with no layer, for an unknown cause. So the zero of these shifts is unsure by about that much, and those from the blank were mostly more negative than the measured ones. This layer's mean shift is negative from the blank and positive from the stack with no layer, so the calculation doesn't show which way it moves a threshold.", "threshold_shift_of_all_cells_V": {"mean": -0.392, "standard_error": 0.086, "cells": 108, "mean_from_the_stack_with_no_layer": 0.01}, "r2SCAN": {"vacuum_step_hafnia_less_silica_eV": -1.698, "slab_gap_eV": 2.173, "highest_filled_state_shares": {"Si": 0.0, "O": 0.97, "Hf": 0.0, "W": 0.03}, "lowest_empty_state_shares": {"Si": 0.0, "O": 0.39, "Hf": 0.03, "W": 0.58}, "threshold_shift_V": -0.215, "largest_force_left_eV_per_angstrom": 0.241, "dopants": {"W": {"effective_coordination_number": 4.4, "oxygen_bond_angstrom": 1.828, "share_of_its_oxygens_on_Si": 0.13, "share_of_its_oxygens_on_Hf": 0.33}}, "strongest_Bragg_peak_of_the_outermost": {"Hf": 1.0, "Si": 0.66}, "fewest_bonds_to_cut_to_part_the_films": 3, "Si_O_Si_bridges": 45, "oxygens_on_one_Si": 6, "O_O_bonds": 0}, "structure_from_the_learned_potentials": {"cell_angstrom": [10.5, 10.5, 33.0], "elements": "Si O Si O O O O O O Si O O O O Si Si O Si O Si O O O O Si O Si Si O O Si O O Si Si Si O O O Si O Si O O O Si Si Si Si O O O O O O O O O O O Si Si O O Si O O Si O O O O O O O Hf Hf O O Hf O O O Hf O O Hf O Hf O O Hf O Hf O O Hf Hf O O Hf O O Hf O O O O Hf Hf Hf O O O O O Hf O Hf O O O O O O O O Hf Hf O O O Hf Hf Hf O O O O O O Hf Hf O O O O W O W O W O O O O O O O O O W W O O O O W W W O O O O O O O O O O O W O O O W O O W O W O", "tags": "000101000011010100011110011110011111011001010010000110010001110111100011112121111121212121212111112212112121222211122122222112111221221212221222111111111111111111111111111111111111111111111111", "positions_angstrom": [[9.522, 5.212, 6.51], [1.116, 10.161, 7.72], [8.882, 2.516, 6.503], [1.543, 9.867, 11.711], [2.77, 6.05, 5.677], [8.268, 3.04, 12.419], [8.828, 3.955, 5.726], [6.67, 3.954, 9.076], [2.35, 8.626, 5.795], [1.227, 9.735, 6.131], [0.498, 7.534, 12.522], [3.443, 9.218, 18.684], [7.623, 1.512, 6.236], [4.621, 8.35, 10.098], [9.323, 7.994, 6.45], [3.396, 4.438, 9.257], [2.025, 3.406, 5.415], [4.542, 7.228, 8.96], [2.175, 1.933, 7.466], [2.719, 0.393, 11.282], [8.46, 1.06, 10.69], [0.168, 1.264, 9.274], [2.402, 1.872, 11.784], [5.944, 7.46, 8.142], [6.15, 8.318, 6.762], [4.111, 10.256, 11.811], [9.511, 6.991, 12.129], [10.196, 7.998, 9.528], [2.803, 0.531, 9.658], [8.635, 5.38, 7.877], [1.447, 2.0, 6.008], [4.834, 6.029, 17.077], [6.172, 2.18, 10.981], [3.627, 3.329, 14.028], [9.37, 4.044, 11.806], [1.906, 3.407, 11.681], [1.71, 0.561, 5.288], [4.265, 3.116, 9.525], [5.813, 8.345, 12.47], [3.375, 7.465, 6.246], [9.518, 6.581, 5.667], [7.511, 1.76, 11.787], [7.717, 8.217, 6.342], [2.795, 4.082, 12.864], [3.365, 7.484, 7.871], [2.111, 4.739, 6.391], [1.613, 8.237, 11.596], [8.258, 4.146, 8.853], [6.875, 0.624, 7.402], [3.033, 4.495, 7.687], [9.944, 7.774, 7.956], [4.265, 5.767, 9.609], [0.341, 3.413, 11.993], [5.924, 9.937, 6.854], [8.842, 2.826, 8.101], [9.716, 9.462, 9.95], [4.935, 7.755, 5.79], [0.576, 4.932, 6.89], [10.242, 9.147, 5.761], [1.253, 7.839, 10.036], [9.241, 0.395, 9.44], [5.789, 2.664, 9.501], [5.98, 1.523, 8.394], [9.34, 7.018, 10.501], [4.468, 8.655, 11.68], [9.034, 4.242, 10.242], [4.764, 2.28, 13.503], [1.67, 0.915, 8.618], [10.326, 1.927, 6.131], [8.086, 10.448, 8.247], [2.145, 4.204, 10.277], [3.106, 7.815, 12.08], [3.246, 9.072, 21.692], [4.918, 7.168, 14.412], [1.416, 4.669, 27.708], [1.375, 10.241, 22.298], [8.422, 6.114, 26.178], [5.824, 9.539, 17.527], [7.341, 1.303, 18.247], [10.129, 7.549, 23.495], [10.153, 8.807, 21.818], [1.41, 1.022, 24.043], [6.665, 2.278, 25.702], [10.282, 2.375, 23.558], [1.41, 2.225, 27.645], [7.03, 0.894, 13.081], [3.165, 3.521, 27.284], [1.483, 6.309, 23.952], [6.666, 3.528, 27.288], [0.706, 3.063, 21.713], [4.92, 9.919, 27.704], [3.006, 2.436, 23.609], [10.163, 7.521, 25.687], [3.225, 7.675, 23.54], [8.399, 1.15, 24.079], [1.407, 8.783, 23.665], [8.312, 10.249, 22.32], [9.95, 9.156, 19.732], [6.67, 10.248, 25.891], [8.422, 9.926, 27.702], [4.931, 10.486, 22.383], [3.17, 4.992, 25.892], [1.332, 3.636, 24.014], [6.546, 7.754, 23.59], [10.166, 10.247, 25.881], [3.047, 1.004, 22.181], [3.164, 2.271, 25.697], [8.239, 6.246, 24.056], [4.92, 0.862, 26.182], [10.17, 8.775, 27.27], [1.417, 0.859, 26.17], [10.158, 2.275, 25.691], [9.624, 7.12, 19.454], [0.918, 0.182, 20.148], [8.457, 8.76, 23.753], [8.418, 2.233, 27.654], [4.92, 6.11, 26.181], [1.321, 8.102, 19.851], [3.171, 8.773, 27.275], [6.68, 7.526, 25.696], [3.173, 7.519, 25.692], [3.172, 10.244, 25.884], [4.914, 4.671, 27.712], [10.112, 0.826, 22.267], [4.722, 9.074, 23.854], [1.419, 7.478, 27.64], [4.942, 1.472, 23.954], [0.868, 2.133, 19.947], [6.864, 2.493, 23.618], [8.429, 7.482, 27.653], [6.669, 4.998, 25.899], [3.367, 3.956, 22.467], [8.417, 0.866, 26.176], [1.419, 6.105, 26.174], [1.642, 4.908, 22.349], [4.912, 2.228, 27.658], [9.91, 5.818, 22.287], [4.925, 7.479, 27.651], [8.419, 4.676, 27.709], [10.168, 4.992, 25.888], [4.91, 6.519, 24.018], [6.675, 8.776, 27.28], [10.165, 3.522, 27.28], [1.42, 9.919, 27.695], [9.411, 2.297, 19.497], [6.493, 4.293, 22.799], [1.082, 5.14, 20.33], [8.055, 5.195, 22.297], [8.705, 3.608, 23.365], [3.404, 7.709, 20.188], [0.969, 7.089, 17.296], [3.819, 9.75, 17.007], [2.944, 2.55, 19.804], [6.505, 9.215, 22.171], [0.13, 4.928, 17.961], [2.717, 2.355, 14.957], [6.73, 1.236, 22.105], [4.908, 0.459, 20.287], [8.001, 4.041, 17.818], [7.088, 5.877, 14.104], [5.098, 7.6, 20.117], [1.285, 1.952, 16.113], [7.818, 3.08, 19.18], [9.355, 5.451, 12.563], [5.882, 3.078, 19.54], [8.399, 10.099, 20.358], [4.32, 4.498, 14.901], [4.522, 1.879, 19.345], [4.026, 6.21, 15.592], [7.452, 10.275, 17.274], [7.569, 0.41, 15.636], [3.506, 8.216, 16.222], [4.375, 1.295, 17.705], [8.428, 7.913, 12.881], [2.368, 0.208, 16.523], [2.169, 5.974, 15.342], [2.845, 6.413, 19.04], [6.23, 2.573, 15.669], [7.14, 6.666, 21.881], [8.957, 9.471, 17.818], [4.851, 0.072, 15.334], [6.883, 7.557, 13.92], [2.928, 6.613, 21.738], [0.684, 3.709, 15.757], [7.215, 8.346, 15.441], [5.942, 1.298, 14.586], [9.708, 6.106, 15.362], [10.492, 1.083, 15.448], [0.551, 5.556, 16.224], [1.11, 2.16, 17.893], [0.753, 6.407, 19.086], [8.074, 4.301, 20.598]]}, "structure_after_r2SCAN": {"cell_angstrom": [10.5, 10.5, 33.0], "elements": "Si O Si O O O O O O Si O O O O Si Si O Si O Si O O O O Si O Si Si O O Si O O Si Si Si O O O Si O Si O O O Si Si Si Si O O O O O O O O O O O Si Si O O Si O O Si O O O O O O O Hf Hf O O Hf O O O Hf O O Hf O Hf O O Hf O Hf O O Hf Hf O O Hf O O Hf O O O O Hf Hf Hf O O O O O Hf O Hf O O O O O O O O Hf Hf O O O Hf Hf Hf O O O O O O Hf Hf O O O O W O W O W O O O O O O O O O W W O O O O W W W O O O O O O O O O O O W O O O W O O W O W O", "tags": "000101000011010100011110011110011111011001010010000110010001110111100011112121111121212121212111112212112121222211122122222112111221221212221222111111111111111111111111111111111111111111111111", "positions_angstrom": [[9.522, 5.212, 6.51], [1.116, 10.161, 7.72], [8.882, 2.516, 6.503], [1.508, 9.958, 11.721], [2.77, 6.05, 5.677], [8.271, 3.034, 12.433], [8.828, 3.955, 5.726], [6.67, 3.954, 9.076], [2.35, 8.626, 5.795], [1.227, 9.735, 6.131], [0.396, 7.645, 12.524], [3.098, 9.479, 18.715], [7.623, 1.512, 6.236], [4.582, 8.346, 10.106], [9.323, 7.994, 6.45], [3.402, 4.449, 9.251], [2.025, 3.406, 5.415], [4.542, 7.228, 8.96], [2.175, 1.933, 7.466], [2.715, 0.446, 11.282], [8.42, 1.046, 10.724], [0.158, 1.238, 9.288], [2.484, 1.945, 11.764], [5.944, 7.46, 8.142], [6.15, 8.318, 6.762], [4.09, 10.277, 11.814], [9.474, 6.967, 12.109], [10.165, 8.002, 9.53], [2.803, 0.539, 9.658], [8.635, 5.38, 7.877], [1.447, 2.0, 6.008], [4.481, 6.148, 17.241], [6.151, 2.2, 10.989], [3.351, 3.39, 14.129], [9.381, 4.014, 11.795], [1.895, 3.445, 11.666], [1.71, 0.561, 5.288], [4.256, 3.118, 9.51], [5.675, 8.313, 12.522], [3.375, 7.465, 6.246], [9.518, 6.581, 5.667], [7.475, 1.776, 11.81], [7.717, 8.217, 6.342], [2.662, 4.183, 12.901], [3.365, 7.484, 7.871], [2.111, 4.739, 6.391], [1.532, 8.326, 11.607], [8.258, 4.146, 8.853], [6.875, 0.624, 7.402], [3.033, 4.495, 7.687], [9.944, 7.774, 7.956], [4.287, 5.765, 9.603], [0.326, 3.326, 11.929], [5.924, 9.937, 6.854], [8.842, 2.826, 8.101], [9.654, 9.447, 9.982], [4.935, 7.755, 5.79], [0.576, 4.932, 6.89], [10.242, 9.147, 5.761], [1.221, 7.9, 10.049], [9.216, 0.39, 9.464], [5.782, 2.671, 9.495], [5.98, 1.523, 8.394], [9.33, 6.987, 10.481], [4.383, 8.667, 11.676], [9.023, 4.234, 10.244], [4.594, 2.447, 13.629], [1.67, 0.915, 8.618], [10.326, 1.927, 6.131], [8.086, 10.448, 8.247], [2.151, 4.253, 10.278], [3.012, 7.871, 12.091], [2.575, 9.484, 21.8], [4.764, 7.024, 14.472], [0.696, 5.115, 27.847], [0.703, 10.672, 22.465], [7.702, 6.56, 26.317], [5.558, 9.884, 17.753], [6.985, 1.871, 18.276], [9.481, 7.978, 23.623], [9.719, 9.079, 21.9], [0.714, 1.467, 24.187], [5.945, 2.724, 25.841], [9.568, 2.767, 23.679], [0.69, 2.671, 27.784], [6.911, 0.986, 13.143], [2.445, 3.967, 27.423], [0.787, 6.741, 24.085], [5.946, 3.974, 27.427], [0.095, 3.352, 21.834], [4.2, 10.365, 27.844], [2.286, 2.874, 23.745], [9.443, 7.967, 25.826], [2.519, 8.107, 23.688], [7.66, 1.593, 24.217], [0.746, 9.243, 23.875], [7.539, 10.713, 22.392], [9.472, 9.507, 19.91], [5.95, 10.694, 26.03], [7.702, 10.372, 27.841], [4.203, 10.919, 22.52], [2.45, 5.438, 26.032], [0.59, 4.069, 24.131], [5.846, 8.19, 23.716], [9.446, 10.693, 26.02], [2.363, 1.438, 22.31], [2.444, 2.717, 25.836], [7.53, 6.683, 24.197], [4.2, 1.308, 26.321], [9.449, 9.221, 27.41], [0.697, 1.305, 26.309], [9.438, 2.721, 25.83], [9.144, 7.461, 19.489], [0.294, 0.655, 20.343], [7.794, 9.193, 23.766], [7.698, 2.679, 27.793], [4.2, 6.556, 26.32], [0.834, 8.528, 19.752], [2.451, 9.219, 27.414], [5.96, 7.972, 25.835], [2.453, 7.965, 25.831], [2.451, 10.69, 26.023], [4.194, 5.117, 27.852], [9.392, 1.13, 22.484], [4.011, 9.52, 23.993], [0.699, 7.924, 27.779], [4.234, 1.911, 24.089], [0.382, 2.587, 19.976], [6.15, 2.933, 23.764], [7.709, 7.928, 27.792], [5.948, 5.444, 26.038], [2.667, 4.397, 22.622], [7.697, 1.312, 26.315], [0.698, 6.551, 26.313], [0.93, 5.315, 22.473], [4.192, 2.674, 27.797], [9.23, 6.228, 22.44], [4.204, 7.925, 27.79], [7.699, 5.122, 27.848], [9.448, 5.438, 26.027], [4.215, 6.962, 24.151], [5.954, 9.222, 27.42], [9.445, 3.968, 27.419], [0.7, 10.365, 27.834], [8.963, 2.943, 19.508], [5.803, 4.739, 22.929], [0.451, 5.514, 20.454], [7.37, 5.634, 22.446], [8.011, 4.027, 23.481], [2.797, 8.069, 20.343], [0.487, 7.302, 17.312], [3.598, 9.962, 17.063], [2.432, 3.069, 19.821], [5.772, 9.644, 22.288], [-0.115, 5.113, 18.06], [2.366, 2.326, 14.845], [6.021, 1.684, 22.23], [4.247, 0.928, 20.426], [7.484, 4.713, 17.938], [6.86, 5.653, 13.88], [4.488, 7.925, 20.37], [1.033, 1.979, 16.164], [7.334, 3.658, 19.23], [9.446, 5.421, 12.551], [5.402, 3.468, 19.552], [7.82, 10.439, 20.46], [3.863, 4.492, 15.205], [3.991, 2.317, 19.403], [3.758, 6.299, 15.709], [7.147, 10.717, 17.564], [7.26, 0.434, 15.833], [3.454, 8.418, 16.267], [3.885, 1.62, 17.801], [8.299, 7.776, 12.838], [2.079, 0.308, 16.487], [1.89, 6.287, 15.441], [2.315, 6.717, 19.218], [6.305, 2.78, 15.579], [6.466, 7.104, 22.016], [8.656, 9.868, 17.989], [4.65, 0.389, 15.506], [6.743, 7.362, 13.835], [2.214, 7.039, 21.89], [0.674, 3.867, 15.923], [7.069, 8.06, 15.375], [5.828, 1.471, 14.618], [9.436, 6.019, 15.358], [10.155, 1.307, 15.457], [0.305, 5.671, 16.28], [0.69, 2.165, 17.931], [0.252, 6.732, 19.112], [7.46, 4.774, 20.734]]}, "notes_on_the_results": {"note": "This is one small cell. Its step scatters from cell to cell by 0.6 to 1.2 V, depending on the layer, so only the mean of many is a prediction. A state's shares are as the DFT code divides it among the atoms, and another division would give other shares. In 25 of the 108 cells in the mean, cutting 3 bonds or fewer would part the two films. The other 83 have a mean shift of −0.36 ± 0.10 V."}, "run_times": ["melt and quench of 2 cells with the learned potential PET-MAD, 64 runs (192 atoms): 2,823 to 6,207 s each on 4 vCPUs (AMD EPYC, Intel Xeon).", "r²SCAN relaxation, 128 runs (192 atoms): 179 to 1,510 s each on 16 vCPUs (AMD EPYC, Intel Xeon).", "HSE06 single point, 4 runs (192 atoms): 663 to 1,367 s each on 16 vCPUs (AMD EPYC, Intel Xeon)."]}